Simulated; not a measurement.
{"material": "amorphous SiO₂/largely crystalline HfO₂ with an oxide layer of 75% Sr and 25% Nb", "family": "dipole layers between amorphous silica and largely crystalline hafnia", "design": {"dopant": "Nb", "codopant": "Sr", "share": 75}, "added_cations_1e14_per_cm2": {"Nb": 1.81, "Sr": 5.44}, "method": "Learned potentials made this structure. NEP89 quenched the two films, and PET-MAD relaxed them, and then, with every mass set to 25 u, melted the middle of the stack at 5000 K, held it at 3200 K for 4.5 ps, cooled it to 1400 K in 9 ps and then to 100 K, and relaxed it. r²SCAN in our DFT code at 500 eV (PAW, Γ point, dipole correction) then relaxed it for up to 12 steps, towards 0.12 eV/Å. Atoms tagged 0 stayed where the potentials put them, and those tagged 2 moved as one body. The undoped stacks' and crystalline oxides' values were calculated beforehand in our DFT code, with the same PAW files. A threshold shift is the vacuum step of a blank, which is the same stack with a layer of HfO₂, less this stack's.", "check_against_measurements": {"summary": "This method missed its check against measured shifts twice. At first, against the stack with no layer, only three of La, Al, Y, Mg and Sc had the right sign, where four were asked. The blank was brought in after that, and Ti, Ta, Sr and three lanthanides were tried, the last with Y standing in for them in the melt. Differences between layers were then 0.32 V off (root mean square), where 0.25 was allowed and predicting no change gives 0.44. Against the blank, ten of the 11 shifts were too negative, and two of the three measured as positive weren't reproduced. The most negative shift was about twice the largest reported for it, and for the four new elements with negative measured shifts, differences were no better than predicting none. So the check supports a large change's direction, and not its size. Most measured doses are unknown, and two values are inferred from abstracts. The other elements, and the gap, thickness and energy, are unchecked.", "properties": {"threshold shift": {"bar": "missed, with differences between layers 0.32 V off, where 0.25 was allowed and predicting no change gives 0.44, and two of three measured positive shifts not reproduced", "least_change_taken_as_resolved": "0.75 V"}}}, "limits": "There is no silicon channel, gate metal or fixed charge, and the layer was put at the interface by hand. The potentials have no explicit long-range electrostatics. PET-MAD's energies favour large dipoles more than r²SCAN's do, so it probably exaggerates differences between layers. The slab's free faces can set its gap. The melt's height is fixed by an assumed volume for each oxide, which the added thickness mostly repeats.", "zero_of_the_shifts": "The blank only adds HfO₂ to HfO₂, which should shift nothing, yet its vacuum step lies 0.26 ± 0.05 V from that of the stack with no layer, for an unknown cause. So the zero of these shifts is unsure by about that much, and those from the blank were mostly more negative than the measured ones.", "cells": 128, "threshold_shift_V": {"mean": -0.974, "standard_error": 0.083}, "added_thickness_angstrom": {"mean": 2.668, "standard_error": 0.023}, "slab_gap_r2SCAN_plus_HSE06_opening_eV": {"mean": 4.478, "standard_error": 0.044}, "energy_per_cation_from_crystalline_oxide_eV": {"mean": -1.006, "standard_error": 0.03}, "single_cells_shifts_V": [-0.87, -1.99, -1.15, -1.14, -2.74, -0.75, -0.74, -1.64, -1.41, -1.7, -2.24, -1.71, -1.34, -0.87, 0.84, -2.93, -1.86, -2.18, -1.56, -0.67, -4.49, -0.37, -1.21, -1.4, 1.05, -0.09, -1.38, -1.16, -2.31, -0.52, -0.86, -2.18, -0.43, -0.58, -2.02, 0.08, -1.7, 0.53, -1.14, -0.9, -1.07, -0.44, 0.63, 0.0, -0.25, -0.12, -0.32, -0.29, -1.04, -0.36, -0.89, -1.95, -0.8, -1.43, -0.7, -0.88, -0.13, -2.89, -2.53, -1.4, 1.11, -0.64, -1.66, 0.42, -1.02, -0.97, -0.78, -0.36, -0.92, -1.39, -0.45, 0.12, -1.79, -0.51, -0.79, -1.63, -0.54, -0.54, -2.18, -1.71, -2.09, -0.05, -0.48, -0.59, -0.62, -2.02, -0.77, 0.08, -1.78, -1.36, 0.14, -0.82, -0.85, -1.0, 0.02, -1.47, -1.44, -0.51, -1.8, -0.95, -3.13, -1.97, -0.31, -0.81, 0.66, -1.51, -2.23, 0.91, -0.81, -2.86, -1.23, -0.16, 0.22, -2.08, -0.46, 0.11, -0.77, -2.43, -0.88, -0.34, 0.42, -0.12, 0.57, -1.17, -0.68, -0.72, -1.71, 0.01], "report": "Means over 128 cells, each ± its standard error. Learned potentials melted, quenched and relaxed them, and r²SCAN relaxed their middles further.\nThreshold shift from the blank: −0.97 ± 0.08 V. Single cells scatter by 0.94 V, with quartiles of −1.63, −0.87 and −0.37 V.\nThat is a dipole of −0.36 ± 0.03 D for each added cation, counted positive where the hafnia's side is positive.\nFrom the stack with no layer, the shift would be −0.71 ± 0.09 V. The check against measurements didn't settle which zero is better.\nFormal ionic charges on the same atoms, with no electronic screening, would give −1.40 ± 0.33 V from the blank.\nIn 4 of the cells, HSE06 at fixed atoms moves the shift by −0.01 ± 0.01 V. That isn't included.\nNo measured shift was compared for Nb.\nMeasured with Sr alone, in other stacks: the most negative of five caps of unknown dose (Kirsch et al., Applied Physics Letters, 2008), whose shifts were 0.25 to 0.6 V in size (Sivasubramani et al., VLSI Symposium 2007).\nNb: effective coordination number 4.5, with Nb–O bonds of 1.91 Å. Of its oxygens, 25% also bind Si and 53% Hf. Its depths have a standard deviation of 1.6 Å.\nSr: effective coordination number 5.3, with Sr–O bonds of 2.53 Å. Of its oxygens, 51% also bind Si and 49% Hf. Its depths have a standard deviation of 2.0 Å.\nAgainst the stack with no layer, Si–O–Si bridges change by −1.2 ± 0.2 a cell, and oxygens on just one Si by +2.7 ± 0.3. Against the blank, whose HfO₂ itself opens about two bridges, they change by +0.8 ± 0.2 and −1.4 ± 0.3.\nThickness added to the stack with no layer: +2.67 ± 0.02 Å. The melt was held 2.72 Å taller, by an assumed 37.5 Å³ for each added cation with its oxygen, so this thickness mostly repeats an input.\nGap of the whole slab: 4.48 ± 0.04 eV, against 5.09 in the blank. It is r²SCAN's mean of 3.39 eV, plus the 1.09 eV that HSE06 adds in 4 of the cells.\nIn r²SCAN the highest filled state lies 94% on O, with 27% in the two unmelted outer layers. In r²SCAN the lowest empty state lies 50% on Nb, 38% on O, 6% on Hf, with 10% in the two unmelted outer layers. A state's shares are as our DFT code divides it among the atoms, and another division would give other shares.\nEnergy to take in a cation from Nb₂O₅ (space group 15, relaxed in r²SCAN in VASP) and SrO (space group 225, relaxed in r²SCAN in VASP): −1.01 ± 0.03 eV. It includes what the fast quench leaves in the glass.\nr²SCAN's root mean square force on the melted atoms was 0.25 eV/Å before it relaxed them. The largest force left in a cell has a median of 0.10 eV/Å, and is at most 2.25.", "run_times": ["melt and quench of 2 cells with the learned potential PET-MAD, 64 runs (163 atoms): 3,030 to 8,620 s each on 4 vCPUs (AMD EPYC, Intel Xeon).", "r²SCAN relaxation in our DFT code, 128 runs (163 atoms): 146 to 1,236 s each on 16 vCPUs (AMD EPYC, Intel Xeon).", "HSE06 single point in our DFT code, 4 runs (163 atoms): 432 to 804 s each on 16 vCPUs (AMD EPYC)."]}